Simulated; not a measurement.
{"formula": "SrCaLa2Co", "space_group": "P4/mmm", "property": "optical response and colour of a metal", "method": {"name": "r²SCAN", "program": "dft", "known_error": "In our tests on 21 metals, its reflectance near 633 nm missed the measured one by 4 percentage points in the median, but by 19 to 28 in copper, TiN and AuAl₂, and in an earlier test by 38 in VN."}, "notes": ["The spectrum is that of independent particles, without local fields or spin–orbit coupling. The free electrons' damping isn't calculated, but taken as 0.1 eV. The transitions between bands are smeared by 0.1 eV, and their lifetimes, which would smooth peaks and dips, are left out.", "A reflectance is a flat surface's at normal incidence, and the colour is that of its mirror reflection in daylight. They and ε are means over polarisations. The film is free-standing and has that mean ε, and the sunlight is AM1.5G. The sphere is far smaller than the wavelength, and a value for a range is a mean over photon energy.", "r²SCAN misplaces the f levels of La, so the transitions from or to them are unreliable.", "The lowest plasmon is taken as the first energy at which ε₁ rises through zero with an ε₂ under 2, or under 5 if that zero is sharp. The strongest peak of energy loss can lie far higher. Over 8 eV ε₁ often grazes zero, so the plasmon can be many eV wide, and another zero could have counted. Its energy hasn't been tested against measurement.", "The remaining notes are on the crystal's structure and ground state.", "r²SCAN puts the magnetic metals Cr, Fe and Co too low in energy beside many of their compounds, so one that has been made can seem unstable, most of all where that element is among its competing phases."], "values": {"unscreened_plasma_energy_of_free_electrons_eV": 2.58, "least_unscreened_plasma_energy_over_polarisations_eV": 2.43, "polarisation_of_plasmon_and_onset": "none, as they are those of the mean ε", "lowest_plasmon_eV": 9.7, "interband_onset_eV": null, "reflectance_percent": {"450 nm": 55, "550 nm": 54, "633 nm": 52, "650 nm": 53}, "permittivity_at_633_nm": {"ε1": -0.62, "ε2": 16}, "interband_ε2": {"0.5 eV": 46, "0.75 eV": 41, "1 eV": 33, "1.25 eV": 22, "1.5 eV": 20, "2 eV": 16, "3 eV": 8.4, "5 eV": 1.9}, "plasmonic_quality_−ε1/ε2_at_633_nm": 0.04, "colour_CIELAB": {"L*": 78, "a*": -1, "b*": -1, "C*": 1}, "sunlight_absorbed_by_an_opaque_piece_percent": 42, "daylight_through_a_10_nm_film_percent": 27, "width_of_hyperbolic_range_eV": 0.0, "absorption_of_a_small_sphere_in_water_um2_per_um3": {"400 to 700 nm": 23, "700 to 1350 nm": 6.8}, "mean_interband_ε2_from_800_to_2500_nm": 31}, "structure": {"cell": {"a": 5.436, "c": 6.02}, "sites": [["Sr", "1a", 0, 0, 0], ["Ca", "1c", 0.5, 0.5, 0], ["La", "2e", 0, 0.5, 0.5], ["Co", "1d", 0.5, 0.5, 0.5]], "relaxed_in": "r²SCAN", "starting_structure": "a calculated one from the Alexandria database"}, "ground_state": {"method": "r²SCAN", "program": "dft", "energy_above_hull_meV_per_atom": 93, "magnetic_order": "none"}, "notes_on_the_results": {"notes": ["The free electrons' plasma energy is 2.58 eV (2.7 across c and 2.4 along c). With the transitions between bands, the lowest plasmon lies at 9.70 eV, where the mean ε₁ rises through zero and ε₂, with the free electrons' part, is 0.44. By axis, the lowest plasmons are: none under 8 eV (a zero at 0.46 eV is too damped) across c and 4.95 eV along c.", "Up to 8 eV, the mean ε₂ of the transitions between bands has a local peak of 3.1 at 6.9 eV. It is already over 1 at 0.3 eV, the lowest energy that is looked at, so no onset is given. A clear window, in which it stays under 1 just above the plasmon, is looked for only where the plasmon lies under 5 eV.", "At 633 nm, by axis, ε is 1.1 + 20i across c and −4.1 + 8.1i along c.", "Between 0.5 and 5 eV, a small sphere of it in water absorbs with its most prominent peak at 4.80 eV, where its cross-section for each volume is 170 μm² per μm³ and ε is −3.1 + 2.3i for the polarisation that absorbs most. The sphere's plasmon needs ε₁ near −3.5 and a small ε₂.", "From 4.96 eV to 6.52 eV, ε₁ is negative for one polarisation and positive for another, and that is the widest of several such stretches. But to count as hyperbolic it has to be larger in size than ε₂ in both, and no such range is 0.05 eV wide. Within that stretch it comes nearest at 5.89 eV, where ε is −1.3 + 2.5i across c and 1.4 + 2.8i along c."]}, "run_times": {"this_property": ["r²SCAN single point with independent-particle optics (5 atoms, 320 k-points, 80-point k-mesh for the optics, 118 bands, k·p interpolation between the k-points): 57 s on 4 vCPUs (AMD EPYC)."]}}